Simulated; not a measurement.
{"formula": "Zr3Ag2Zn", "space_group": "P4/mmm", "property": "Bader charges", "method": {"name": "r²SCAN, with Bader's analysis of the density", "program": "our DFT code", "known_error": "In our tests on over 100 crystals, our DFT code's and VASP's mean charges of an element differed by 0.01 e in the median, and by about 0.3 e at most, in perchlorates, where our DFT code's match a calculation with all the electrons."}, "notes": ["Sites are numbered by element in the order of the structure's list, and are given only where an element's atoms differ by 0.05 e or more.", "A Bader charge is not an oxidation state: in a salt it's usually smaller, and in an alloy it also counts how the atoms share the space.", "Our own script averages the atoms' charges, and gives any maximum of the density on a bond between two like atoms of a non-metal or metalloid to those atoms.", "Electrons between the atoms, as in an electride, count as an atom's unless the density has a maximum there.", "The remaining notes are on the crystal's structure and ground state.", "r²SCAN can give a metal moments that are too large, or that the real one lacks, and can choose the wrong order."], "caution": "The crystal's structure or ground state is in some doubt; see the notes after the results.", "structure": {"cell": {"a": 3.351, "c": 10.469}, "sites": [["Zr", "1a", 0, 0, 0], ["Zr", "2g", 0, 0, 0.3433], ["Ag", "2h", 0.5, 0.5, 0.176], ["Zn", "1d", 0.5, 0.5, 0.5]], "relaxed_in": "r²SCAN", "starting_structure": "a calculated one from the Alexandria database"}, "values": {"mean_charges_e": {"Zr": 1.21, "Ag": -1.27, "Zn": -1.09}, "charges_of_unlike_sites_e": {"Zr1": 1.27, "Zr2": 1.18}, "mean_basin_volumes_Å3": {"Zr": 16.9, "Ag": 23.5, "Zn": 19.8}}, "ground_state": {"method": "r²SCAN", "program": "our DFT code", "energy_above_hull_meV_per_atom": 104, "magnetic_order": "ferromagnetic", "kind_of_order_is_decided_in_this_method": false}, "notes_on_the_results": {"notes": ["The remaining notes are on the crystal's structure and ground state.", "The magnetic order is undecided, since the lowest states are too close to rank with confidence."]}, "run_times": {"this_property": ["Our DFT code, r²SCAN single point with Bader charges (6 atoms, 968 k-points, spin-polarised): 83 s on 4 vCPUs (Intel Xeon)."]}}